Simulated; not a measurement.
{"material": "amorphous Sb₂₂Si₈Te₄₆.₉Se₂₃.₁", "family": "chalcogenide glasses", "design": {"Ge": 0, "As": 0, "Sb": 22, "Si": 8, "Ga": 0, "chalcogens": {"Te": 67, "Se": 33}}, "nominal_atomic_percent": {"Sb": 22, "Si": 8, "Te": 46.9, "Se": 23.1}, "method": "A learned potential (a NEP fitted to r²SCAN-D3) cooled 16 melts of about 400 atoms from 1400 K at 0.5 K/ps in LAMMPS. The melts were cooled under 0.1 GPa, which was then released. The densities and neighbours are the potential's, at 300 K, over the 16 that stayed amorphous. The mean coordination counts an atom's neighbours, which lie within 1.18 times the sum of the covalent radii. The neighbours are counted in the same way. The rest are means over small cells, which the potential quenched faster. r²SCAN-D3 in the DFT code relaxed the atoms without spin, in a cell whose volume the potential had set, and HSE06 was run on the result. A gap lies between a cell's highest filled and lowest empty levels at Γ. The gap without tail states leaves about four orbitals per hundred atoms out of each band. The formation energy is from the elements' crystals, with no correction. The quench is many orders of magnitude faster than any real melt's, and the glass has no hydrogen or pores, so a deposited film may be denser or lighter. This composition may crystallise or unmix when it is really melted. In tests r²SCAN-D3 lowered the potential's resting cells by 20 to 75 meV/atom, so the potential's structures are approximate. No glass with Sb and without Ge was compared with measurements. In such selenides this potential has given Sb four Se at 2.72 Å, where measured Ge–Ga–Sb–Se glasses have three at 2.58 Å, so this network may be its artefact.", "check_against_measurements": {"summary": "This method's density was compared with 44 bulk chalcogenide glasses. It was 5% low on average and 12% low at worst, and a change between any two was off by 4.4% (root mean square). Between like glasses of one series it did no better than keeping the volume of an atom constant. The error follows the composition, for a reason that is unchecked. Ge–As–Se glasses with at most 25% Ge and at least 60% Se were 6 to 10% too light and GeS₂ 12%, while selenides with 33 to 40% Ge were within 2%, glasses with Ga within about 3%, and tellurides 0 to 5% too light. The number density is the same quantity over the known mean mass, so it has the same errors. No deposited film was compared, and nor was any gap, formation energy or coordination number.", "properties": {"density": {"bar": "met", "least_change_taken_as_resolved": "13%"}, "number density": {"bar": "met", "least_change_taken_as_resolved": "13%"}}}, "density_g_per_cm3": {"mean": 5.217, "standard_error": 0.006}, "atoms_per_nm3": {"mean": 29.332, "standard_error": 0.033}, "mean_coordination": {"mean": 2.697, "standard_error": 0.009}, "formation_energy_ev_per_atom": {"mean": -0.09, "standard_error": 0.004}, "r2scan_gap_ev": {"mean": 0.512, "standard_error": 0.08}, "r2scan_gap_without_tail_states_ev": {"mean": 1.188, "standard_error": 0.014}, "hse06_gap_ev": {"mean": 0.766, "standard_error": 0.11}, "hse06_gap_without_tail_states_ev": {"mean": 1.533, "standard_error": 0.017}, "each_glass_density_g_per_cm3": [5.217, 5.186, 5.215, 5.205, 5.218, 5.203, 5.257, 5.212, 5.215, 5.209, 5.269, 5.222, 5.256, 5.212, 5.188, 5.194], "neighbours": {"Sb": {"Sb": {"number": 0.02, "distance_angstrom": 3.023}, "Si": {"number": 0.001, "distance_angstrom": 2.648}, "Se": {"number": 1.016, "distance_angstrom": 2.686}, "Te": {"number": 2.59, "distance_angstrom": 2.959}}, "Si": {"Sb": {"number": 0.004, "distance_angstrom": 2.648}, "Si": {"number": 0.012, "distance_angstrom": 2.32}, "Se": {"number": 3.053, "distance_angstrom": 2.289}, "Te": {"number": 0.932, "distance_angstrom": 2.541}}, "Se": {"Sb": {"number": 0.968, "distance_angstrom": 2.686}, "Si": {"number": 1.058, "distance_angstrom": 2.289}, "Se": {"number": 0.001, "distance_angstrom": 2.457}, "Te": {"number": 0.03, "distance_angstrom": 2.677}}, "Te": {"Sb": {"number": 1.215, "distance_angstrom": 2.959}, "Si": {"number": 0.159, "distance_angstrom": 2.541}, "Se": {"number": 0.015, "distance_angstrom": 2.677}, "Te": {"number": 0.965, "distance_angstrom": 2.897}}}, "small_cells": {"asked": 6, "relaxed": 6, "with_hse06": 6, "whose_relaxation_ended_early": 0, "with_crystalline_order": 0}, "run_times": ["a learned potential's quench at 0.5 K/ps in LAMMPS, 4 melts to a run, 4 runs (399 to 401 atoms): 5,829 to 6,168 s each on 4 vCPUs (AMD EPYC).", "a learned potential's quench of 6 small cells in LAMMPS (81 atoms): 359 s on 4 vCPUs (AMD EPYC).", "r²SCAN-D3 relaxation, 6 runs (80 to 83 atoms): 243 to 746 s each on 16 vCPUs (AMD EPYC, Intel Xeon).", "r²SCAN-D3 single point, 6 runs (80 to 83 atoms): 10 to 30 s each on 16 vCPUs (AMD EPYC, Intel Xeon).", "HSE06 single point, 6 runs (80 to 83 atoms): 42 to 90 s each on 16 vCPUs (AMD EPYC, Intel Xeon)."]}